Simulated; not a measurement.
{"formula": "La6Cu2Sn7", "space_group": "C2/m", "property": "magnetic moments under pressure", "method": {"name": "r²SCAN, from cells of slightly less and more volume with the shape and atoms relaxed, at 0 K", "program": "dft", "known_error": "In our tests of r²SCAN on three strongly magnetic metals, the net moment's fall with pressure was within 12% of the measured one in two of them, but three times too small in YFe₂, and in 29 crystals whose d ln m/d ln V was 1 or more, another meta-GGA found no magnetic order in half, and typically differed by a factor of two in the rest."}, "notes": ["The values leave out spin–orbit coupling."], "caution": "Some of these results are doubtful; see the notes after them.", "values": {"log_moment_slope_with_log_volume": null, "hydrostatic_bulk_modulus_GPa": 61.2}, "structure": {"cell": {"a": 14.925, "b": 4.692, "c": 12.189, "beta": 92.87}, "sites": [["La", "4i", 0.197, 0, 0.7994], ["La", "4i", 0.3624, 0, 0.4951], ["La", "4i", 0.4663, 0, 0.8057], ["Cu", "4i", 0.1688, 0, 0.0975], ["Sn", "2a", 0, 0, 0], ["Sn", "4i", 0.0154, 0, 0.6207], ["Sn", "4i", 0.18, 0, 0.3174], ["Sn", "4i", 0.3408, 0, 0.0197]], "relaxed_in": "r²SCAN", "starting_structure": "a guess, made by putting other elements into another crystal's structure, and relaxing or resizing it with learned potentials"}, "ground_state": {"method": "r²SCAN", "program": "dft", "energy_above_hull_meV_per_atom": 9, "magnetic_order": "ferromagnetic", "kind_of_order_is_decided_in_this_method": false}, "notes_on_the_results": {"notes": ["With 2% less and more volume (steps of 0.02 in ln V), and the shape and atoms relaxed, in the same magnetic order, the pressure changes by +1.28 and −1.17 GPa, which is a bulk modulus of 61.2 GPa. Each 1% of volume changes a by 0.42%, b by 0.36% and c by 0.23%, and the angles too.", "The integral of the spin density's size, which is 0.11 μB per atom, changes by +0.74% when squeezed and by −1.63% when stretched. Those make no single slope, as where the spin state changes. The squeezed side alone gives a d ln m/d ln V of −0.37 and the stretched side −0.81, and neither counts as a result.", "The remaining notes are on the crystal's structure and ground state.", "The magnetic order is undecided, since the lowest states are too close to rank with confidence. DFT often gives a metal weak moments that the real one lacks, so this one's may not be real."]}, "run_times": {"this_property": ["r²SCAN relaxation in a fixed cell, 7 runs (15 atoms, 225 k-points, spin-polarised): from 77 s to 4.7 min (both of those: 4 steps) on 16 vCPUs, summing to 24 min."]}}